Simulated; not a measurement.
{"formula": "Sr3Ge2O7", "space_group": "I4/mmm", "property": "large polarons", "method": {"name": "r²SCAN, by Fröhlich's model and Feynman's solution of it, from the band masses, the Born charges and the vibrations at Γ", "program": "dft", "known_error": "In our tests on six simple semiconductors and halides, the electrons' coupling lay within 20% of the value that follows from measurements in five (listed by Devreese, arXiv:cond-mat/0004497) and was half of it in CuCl (whose measured phonon we took from memory), and holes, edges of d or f bands and compounds of Pb, Bi or Po weren't tested."}, "notes": ["Masses are in electron masses, at the polar phonons' energy from each band edge, and α is the Fröhlich coupling. The model leaves out short-range forces, which can trap a carrier whatever its α.", "Here k is in the reciprocal vectors of the cell that is given.", "The remaining notes are on the crystal's structure and ground state.", "The gap in r²SCAN is typically 20 to 30% too narrow, by our tests."], "structure": {"cell": {"a": 3.823, "c": 19.938}, "sites": [["Sr", "2a", 0, 0, 0], ["Sr", "4e", 0, 0, 0.1838], ["Ge", "4e", 0, 0, 0.404], ["O", "2b", 0, 0, 0.5], ["O", "4e", 0, 0, 0.3094], ["O", "8g", 0, 0.5, 0.0947]], "relaxed_in": "r²SCAN", "starting_structure": "a calculated one from the Open Quantum Materials Database"}, "values": {"electron_frohlich_coupling": 1.7, "electron_polaron_binding_meV": 124, "electron_polaron_mass_m_e": 0.55, "hole_frohlich_coupling": 3.96, "hole_polaron_binding_meV": 299, "hole_polaron_mass_m_e": null, "mean_longitudinal_polar_phonon_meV": 71}, "ground_state": {"method": "r²SCAN", "program": "dft", "energy_above_hull_meV_per_atom": 76, "magnetic_order": "none"}, "notes_on_the_results": {"notes": ["ε∞ is 3.92 and ε₀ is 16.8, and 1/ε∞ − 1/ε₀, as a mean over directions, is 0.195. The longitudinal polar modes that screen most lie between 60 and 88 meV.", "Electrons, at Γ: the conductivity mass is 0.40, and α uses ⟨√m⟩² = 0.39. Summed over the polar modes, α is 1.70, and with a mean phonon of 71 meV the length √(ħ/2mω) is 11.7 Å. The polaron is bound by 124 meV, and its mass is 0.55.", "Holes, at the zone-boundary point k = (0.5, 0.5, 0): the conductivity mass is 2.5, and α uses ⟨√m⟩² = 2.1. Summed over the polar modes, α is 3.96, and with a mean phonon of 71 meV the length √(ħ/2mω) is 5.0 Å. The polaron is bound by 299 meV, and its mass is 8.3. With the band's anisotropy, the coupling adds to the polaron's mass, to first order, as α = 5.01 would in a round band. By direction and band, the masses run from about 0.90 to 5.5 or more, so one mass stands for them only roughly. So heavy a carrier, with so short a length, may really be a small polaron, which this model doesn't describe. The band is no ellipsoid, and by a rough estimate its warping could change the polaron's mass by over a fifth. So the polaron's mass counts as no value. Another valley at a point near k = (0.49, 0.01, 0.01), 0.09 eV further from the gap, is left out. By another interpolation of the bands, summed over the whole zone with any other valleys, the conductivity mass is about 2.9 instead.", "Each band within 0.12 eV of an edge is calculated out to 0.4 Å⁻¹ from it, and interpolated smoothly between the calculated directions. The conductivity mass is from the carriers' mean squared speed in those bands, by Boltzmann's weights. Their kT is set to two fifths of the phonons' energy, so that a parabolic band's current would be carried at that energy.", "For the coupling and the range of masses, a band is taken as a parabola in each direction, which understates α and the polaron's mass where it flattens further out. Where it doesn't reach the phonons' energy, the parabola is fitted where it comes nearest to that, and is rough. In the coupling, a split-off band counts by its Boltzmann factor at 300 K, or is left out if it's over 0.04 eV away and flat in some direction. A polaron's mass is the conductivity mass times the factor that Feynman's whole solution gives for the ellipsoid that best fits its band."]}, "run_times": {"this_property": ["r²SCAN DFPT Γ-point phonons, permittivity and Born charges with their ground state (12 atoms, 100 k-points, further k-points of its own for the field's response): 74 s on 4 vCPUs (Intel Xeon Platinum 8375C).", "r²SCAN single point with band energies, 6 runs (12 atoms, 72 k-points): from 7 s (bands at 6 k-points) to 12 s (bands at 49 k-points) on 4 vCPUs, summing to 58 s.", "Together these used 8.8 vCPU-minutes."]}}